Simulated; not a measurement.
{"formula": "NiAl2", "space_group": "I4/mmm", "property": "orbital make-up of the electronic states", "method": {"name": "r²SCAN, with Löwdin's projections of the states", "program": "our DFT code", "known_error": "In our tests on 61 crystals, our DFT code and VASP agreed within 0.05 eV on a centre and 1 point on a share nine times in ten, but another choice of orbitals often changes a share by 10 to 60% of itself, and typically moves a centre by 0.1 eV, or by 0.3 for an early metal's d and 0.7 for a metal's p."}, "notes": ["Our DFT code projects the states on free atoms' orbitals, made orthogonal by Löwdin's method, and our own script averages over energy, so counts and shares are approximate.", "A shell's centre is the mean energy of the middle 80% of its filled states, over all its element's atoms, and its marks are the means around their 10% and 90% points. Its count includes its share of the bonds, so a formally empty shell has one too.", "Energies are from the Fermi level, and states are counted down to −12 eV, or −17 for Al 3p. A shell may have gaps between its marks, so its centre is a mean and needn't be a level. Weight in a distant band can pull a mark far out, and the centre too.", "Densities of states are of both spins, and are converged to about 5%, except beside narrow peaks and in dips. Those at the Fermi level are averaged over about 0.1 eV, so beside a steep edge they take in its tail.", "The rest of the states lies in shells that aren't named, such as most elements' outer s, or in no orbital, as between the atoms. Most metals' empty p shells aren't projected on, so their neighbours' counts and shares take in part of that weight."], "values": {"filled_shells": {"Ni 3d": {"electrons_per_atom": 8.9, "centre_eV": -2.42, "lower_mark_eV": -3.8, "upper_mark_eV": -1.3}, "Al 3p": {"electrons_per_atom": 2.2, "centre_eV": -3.52, "lower_mark_eV": -7.5, "upper_mark_eV": -0.6}}, "states_at_the_fermi_level_per_eV_per_atom": 0.37, "mean_states_per_eV_per_atom_in_ranges_from_the_fermi_level": {"−1.5 to 0 eV": 0.52, "−0.3 to 0 eV": 0.42, "0 to 0.3 eV": 0.34, "0 to 1.5 eV": 0.24}, "shares_at_the_fermi_level_percent": {"Al 3p": 55, "Ni 3d": 31, "the rest": 14}, "states_at_the_fermi_level_per_eV_per_atom_of_its_element": {"Ni 3d": 0.35, "Al 3p": 0.31}}, "structure": {"cell": {"a": 3.998, "c": 11.176}, "sites": [["Ni", "4e", 0, 0, 0.1182], ["Al", "4c", 0, 0.5, 0], ["Al", "4d", 0, 0.5, 0.25]], "relaxed_in": "r²SCAN", "starting_structure": "a calculated one from the Alexandria database"}, "ground_state": {"method": "r²SCAN", "program": "our DFT code", "energy_above_hull_meV_per_atom": 59, "magnetic_order": "none"}, "notes_on_the_results": {"notes": ["Within 1.5 eV of the Fermi level the density of states, per eV and atom and averaged over about 0.1 eV, is highest (0.85) at the lower end of that range. Within 1.5 eV of the Fermi level it is lowest (0.19) at +1.10 eV."]}, "run_times": {"this_property": ["Our DFT code, r²SCAN single point with density of states (6 atoms, 10×10×10 k-mesh, 17×17×17 k-mesh for the density of states): 8 s on 16 vCPUs (AMD EPYC)."]}}